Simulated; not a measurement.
{"series": "Loss of SiH3 from La(SiH3)Z2 as a radical, in the gas", "what_changes": "the ligand Z, which stays", "about": "These values are gathered from the members' own records, and the series may have further members that aren't given here. A pair of members is compared in the methods that have both. The methods disagree on it if two put it in opposite orders, each by more than any stated margin, and it's otherwise too close to tell if one is within that margin. Signs are counted likewise. A percentage is null where the mean size is within the margin. Agreement between methods doesn't show that they're right.", "quantities": [{"quantity": "the reaction's enthalpy at 298 K, in kJ/mol", "methods_and_checks": ["Single points, in Gaussian bases, on PBE0-D3(BJ) structures, with shared vibrational and spin–orbit terms. CCSD(T) is in a triple-zeta basis, with MP2's correction to quadruple zeta. A member may never have been made. The check that follows covers only the members that are marked as within it. On 30 measured transition metals' bond enthalpies (nearly all to F, Cl or methyl, and none of them to Zr or Hf), ωB97M-V is off by a mean of 18 kJ/mol (4.8%), and passes the marks that were set beforehand."], "members": [{"member": "LaCp2(SiH3) (Z = Cp)", "note": "CCSD(T) is unsure for LaCp2, whose T1 diagnostic is 0.070.", "ωB97M-V": 263.4, "PBE0-D3(BJ)": 247.7, "r²SCAN-D4": 233.3, "ωB97M(2)": 252.7, "CCSD(T)": 261.3}, {"member": "La(SiH3)3 (Z = SiH3, silyl)", "ωB97M-V": 225.2, "PBE0-D3(BJ)": 219.9, "r²SCAN-D4": 208.3, "ωB97M(2)": 221.7, "CCSD(T)": 225.8}, {"member": "La(SiH3)Cl2 (Z = Cl)", "ωB97M-V": 240.5, "PBE0-D3(BJ)": 228.6, "r²SCAN-D4": 217.2, "ωB97M(2)": 228.6, "CCSD(T)": 230.9}], "agreement": {"margin": 4.0, "all methods": {"on_each_member's_sign": {"agree": 3, "disagree": 0}, "on_each_pair's_order": {"agree": 3, "disagree": 0}}, "PBE0-D3(BJ) against ωB97M-V": {"on_each_member's_sign": {"agree": 3, "disagree": 0}, "on_each_pair's_order": {"agree": 3, "disagree": 0}, "mean_difference": -11.0, "mean_absolute_difference_as_percent_of_the_mean_size": 4.5, "mean_absolute_difference_in_changes_between_members_as_percent_of_their_mean_size": 27.2}, "r²SCAN-D4 against ωB97M-V": {"on_each_member's_sign": {"agree": 3, "disagree": 0}, "on_each_pair's_order": {"agree": 3, "disagree": 0}, "mean_difference": -23.4, "mean_absolute_difference_as_percent_of_the_mean_size": 9.6, "mean_absolute_difference_in_changes_between_members_as_percent_of_their_mean_size": 34.6}, "ωB97M(2) against ωB97M-V": {"on_each_member's_sign": {"agree": 3, "disagree": 0}, "on_each_pair's_order": {"agree": 3, "disagree": 0}, "mean_difference": -8.7, "mean_absolute_difference_as_percent_of_the_mean_size": 3.6, "mean_absolute_difference_in_changes_between_members_as_percent_of_their_mean_size": 22.0}, "CCSD(T) against ωB97M-V": {"on_each_member's_sign": {"agree": 3, "disagree": 0}, "on_each_pair's_order": {"agree": 3, "disagree": 0}, "mean_difference": -3.7, "mean_absolute_difference_as_percent_of_the_mean_size": 1.7, "mean_absolute_difference_in_changes_between_members_as_percent_of_their_mean_size": 26.7}}}, {"quantity": "the length of the bond that breaks, in Å", "methods_and_checks": ["Relaxed in PBE0-D3(BJ), in the DFT code. On 33 measured gas-phase bond lengths, PBE0-D3(BJ) is off by a mean of 0.009 Å (0.5%), and passes the marks that were set beforehand."], "members": [{"member": "LaCp2(SiH3) (Z = Cp)", "PBE0-D3(BJ)": 3.037}, {"member": "La(SiH3)3 (Z = SiH3, silyl)", "PBE0-D3(BJ)": 3.023}, {"member": "La(SiH3)Cl2 (Z = Cl)", "PBE0-D3(BJ)": 3.032}]}]}